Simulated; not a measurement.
{"conductor": "W (bcc)", "boundary": "Σ37 (750)[001] symmetric tilt boundary", "disorientation_deg": 18.9, "series": ["The resistance of grain boundaries in W (bcc): symmetric tilt about [001]", "The resistance of the Σ37 (750)[001] symmetric tilt boundary in cubic conductors"], "method": "Landauer transmission at zero bias between two semi-infinite perfect crystals, from plane-wave PAW DFT in our DFT code, in r²SCAN, PBEsol, LAK (the meta-GGA of Lebeda, Aschebrock and Kümmel) and PBEsol+SOC (with spin–orbit coupling), all on one structure. The junction's potential comes from a slab of 134 atoms, with about 15 Å or more of each crystal, k-points that span 38 Å or more, a Gaussian smearing of 0.1 eV and no search for lower electronic states. Each crystal's potential comes from a bulk run of its own. The plane waves fade out smoothly around 330 eV in r²SCAN, 330 eV in PBEsol, 570 eV in LAK and 330 eV in PBEsol+SOC. The conductance per area, G, is averaged over the electrons' energies at 300 K, with the atoms at rest, and is summed over 1,354 inequivalent k-points in r²SCAN, which the program refined. With G₁ and G₂ the perfect crystals' ballistic conductances, the specific resistance is 1/G − (1/G₁ + 1/G₂)/2, a formula that takes the arriving electrons' directions to be randomised. 1 fΩ m² is 10⁻¹⁵ Ω m². In r²SCAN, PBEsol, LAK and PBEsol+SOC we left out the program's second self-consistent run, at 300 K and on refined k-points.", "structure_found_by": "The clean boundary is flat, ordered and at 0 K. 1,307 trials on interatomic potentials, ranked by the learned potential PET-MAD, proposed its forms. r²SCAN relaxed the best in a periodic bicrystal, whose boundaries are about 13 Å apart, and this is the lowest that ended soundly, or the simplest that ties with it. It was then set between two perfect crystals at r²SCAN's lattice, which were held at the offset of that bicrystal's grains, and r²SCAN relaxed the 19 Å between them again, in a slab with about 7 Å or more of each.", "tests": "On 15 ordered grain boundaries in 11 conductors, 25 Å of each crystal in the slab changed the resistance by at most 0.5%. Relaxing a region about 10 Å thicker around each of those boundaries changed its resistance by at most 2%. As a second code, SIESTA with TBtrans repeated 200 of our smaller ordered boundaries in PBEsol, on the same structures and by the same formula. Of those, 95 had a guest, and 183 were drawn at random. It gave no result on 2 more. Our DFT code's whole resistance differed from SIESTA's by a median 1.3%, and by at most 20%.", "lab_check": "This method missed its lab check. As a share of what measured polycrystals show for each boundary crossed, which is itself uncertain by up to twofold, the median resistance of clean coincidence boundaries was about 90% in Al, 20% in Cu and 20% in Ni. Against less certain measurements it was about 50% in Au and 80% in Mo. Aluminium's coherent twin resisted 9 times as much as in its one measurement, in each of two programs. Earlier studies by this method missed too, as real boundaries in bulk metals resisted more than the calculated ones.", "results": {"r²SCAN": {"specific_resistance_fOhm_m2": 1.33, "conductance_per_fOhm_m2": 0.3935, "perfect_crystal's_ballistic_conductance_per_fOhm_m2": 0.824, "percent_of_channels_reflected": 52.2, "program's_estimate_of_the_k_sum's_error_in_the_conductance_percent": 0.9}, "PBEsol": {"specific_resistance_fOhm_m2": 1.13, "conductance_per_fOhm_m2": 0.4482, "perfect_crystal's_ballistic_conductance_per_fOhm_m2": 0.905, "percent_of_channels_reflected": 50.5, "program's_estimate_of_the_k_sum's_error_in_the_conductance_percent": 0.9}, "LAK": {"specific_resistance_fOhm_m2": 1.71, "conductance_per_fOhm_m2": 0.3223, "perfect_crystal's_ballistic_conductance_per_fOhm_m2": 0.72, "percent_of_channels_reflected": 55.2, "program's_estimate_of_the_k_sum's_error_in_the_conductance_percent": 0.9}, "PBEsol+SOC": {"specific_resistance_fOhm_m2": 1.35, "conductance_per_fOhm_m2": 0.3776, "perfect_crystal's_ballistic_conductance_per_fOhm_m2": 0.772, "percent_of_channels_reflected": 51.1, "program's_estimate_of_the_k_sum's_error_in_the_conductance_percent": 0.9}}, "range_across_methods_as_percent_of_their_mean": 42.6, "resistivity_that_one_such_boundary_across_a_line_every_10_nm_would_add_uOhm_cm": {"r²SCAN": 13.3, "PBEsol": 11.3, "LAK": 17.1, "PBEsol+SOC": 13.5}, "copper_calculated_likewise": {"boundary": "Σ5 (210)[001] symmetric tilt boundary", "specific_resistance_fOhm_m2": {"r²SCAN": 0.142, "PBEsol": 0.14, "LAK": 0.146}, "this_boundary's_over_that": {"r²SCAN": 9.4, "PBEsol": 8.1, "LAK": 12}}, "the_boundary": {"about": "In r²SCAN, for the clean boundary in the periodic bicrystal. A bond joins atoms within 3.83 Å. An atom is disturbed if its neighbours lie, as a root mean square, over a tenth of the shortest bond from their places in either grain.", "lattice_constants_A": [3.169, 3.169, 3.169], "energy_J_m2": 2.321, "excess_volume_A3_per_A2": 0.21, "repeat's_area_A2": 43.2, "the_boundary's_plane_is": "a glide plane", "disturbed_atoms_per_nm2": 32.4, "net_bonds_missing_per_nm2": 4.6, "shortest_distances_A": {"bicrystal": {"W–W": 2.49}, "bulk": {"W–W": 2.74}}}, "its_electrons": {"method": "r²SCAN", "percent_reflected_at_0.15_eV_below_the_Fermi_level_at_it_and_0.15_eV_above": [49, 52, 53], "least_and_most_Bader_charge_e": {"between_the_crystals": {"W": [-0.06, 0.09]}, "in_the_lower_crystal": {"W": 0.01}}}, "structure": {"repeat_in_the_plane_A": [[3.169, 0.0, 0.0], [1.5845, 13.6303, 0.0]], "lower_crystal": {"fills_the_heights_below_A": 3.79, "vectors_A": [[3.169, 0.0, 0.0], [1.5845, 13.6303, 0.0], [1.5845, 2.2103, 0.3684]], "atoms_A": [["W", 1.981, 2.302, 6.553]]}, "atoms_between_A": [["W", 1.977, 0.461, 3.969], ["W", 0.395, 2.673, 4.34], ["W", 1.986, 4.882, 4.712], ["W", 3.575, 7.089, 5.081], ["W", 1.986, 9.304, 5.445], ["W", 3.557, 11.509, 5.818], ["W", 0.38, 0.088, 6.182], ["W", 1.97, 2.309, 6.542], ["W", 3.58, 4.511, 6.935], ["W", 2.01, 6.717, 7.293], ["W", 3.585, 8.94, 7.644], ["W", 1.963, 11.145, 8.047], ["W", 3.52, 13.341, 8.382], ["W", 0.361, 1.947, 8.725], ["W", 2.018, 4.155, 9.173], ["W", 3.646, 6.335, 9.497], ["W", 2.051, 8.585, 9.809], ["W", 3.503, 10.801, 10.313], ["W", 1.849, 12.966, 10.609], ["W", 1.858, 1.579, 10.841], ["W", 0.508, 3.827, 11.501], ["W", 2.199, 5.994, 11.756], ["W", 3.764, 8.234, 11.895], ["W", 1.73, 10.544, 12.75], ["W", 3.24, 12.742, 12.89], ["W", 3.254, 1.351, 12.935], ["W", 2.462, 8.166, 14.014], ["W", 0.863, 5.927, 14.06], ["W", 2.523, 3.728, 14.2], ["W", 1.387, 1.419, 15.054], ["W", 4.576, 12.809, 15.194], ["W", 2.885, 10.643, 15.448], ["W", 1.066, 8.394, 16.109], ["W", 2.641, 6.151, 16.34], ["W", 1.126, 3.986, 16.637], ["W", 2.843, 1.77, 17.141], ["W", 2.853, 13.151, 17.452], ["W", 4.395, 10.97, 17.776], ["W", 2.738, 8.762, 18.224], ["W", 1.143, 6.525, 18.567], ["W", 2.755, 4.329, 18.902], ["W", 1.208, 2.125, 19.305], ["W", 4.386, 13.532, 19.657], ["W", 2.788, 11.326, 20.014], ["W", 1.178, 9.124, 20.407], ["W", 2.756, 6.904, 20.767], ["W", 1.181, 4.694, 21.131], ["W", 2.778, 2.489, 21.505], ["W", 1.198, 0.274, 21.869], ["W", 4.362, 11.697, 22.237], ["W", 2.772, 9.488, 22.609], ["W", 1.184, 7.276, 22.98]], "upper_crystal": {"fills_the_heights_above_A": 23.159, "vectors_A": [[-3.169, 0.0, 0.0], [-1.5845, -13.6303, 0.0], [-1.5845, -2.2103, 0.3684]], "atoms_A": [["W", 2.773, 11.328, 20.028]]}}, "run_times": ["r²SCAN relaxation between two leads, in our DFT code (90 atoms): 170 s on 32 vCPUs (AMD EPYC 9755).", "r²SCAN transmission in our DFT code (134 atoms): 276 s on one H100.", "PBEsol transmission in our DFT code (134 atoms): 262 s on one H100.", "LAK transmission in our DFT code (134 atoms): 386 s on one H100.", "PBEsol+SOC transmission in our DFT code (134 atoms): 1,678 s on one H100."]}